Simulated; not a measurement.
{"material": "amorphous SrO on SiGe", "family": "amorphous insulators on silicon, germanium and other cubic channels", "design": {"channel": "SiGe", "host": "Sr", "guest": null, "share": 0.3, "nitrogen": 0}, "what": "one periodic stack of partly crystallised SrO and SiGe(001), with two interfaces", "formula": "Sr58Ge44O74Si44", "method": "A stack is periodic, with two abrupt interfaces on SiGe(001), and has no native oxide, interlayer, hydrogen or fixed charge. The insulator has just enough extra anions to take the electrons of the faces' cut bonds. The channel is an unstrained, ordered cell of eight atoms, and not a random alloy. The insulator was melted and quenched between the faces by the learned potential PET-MAD, with every mass set to 25 u, under restraints that keep the channel whole, its back bonds free of anions, the anions apart and the film unpolarised. Then r²SCAN relaxed it for up to about eight steps at one k-point, with the channel's inner planes held, and lined up the two sides by the potentials at their atoms. The insulator's edges are medians over 6 cells of the glass alone, which PET-MAD quenched and r²SCAN relaxed. They are from PBE0 with 1/ε∞ of exact exchange, in one snapshot of PET-MAD's zero-point and 300 K vibrations. The channel's edges are HSE06's at r²SCAN's lattice, with the valence edge raised as spin–orbit coupling raises r²SCAN's. The code is our DFT code, but for the channel's lattice and spin–orbit shift and the glass's ε∞, which are VASP's.", "check_against_measurements": {"summary": "This method failed its check, against internal photoemission from one group on 12 channels and photoemission from seven groups on silicon. Between channels, a change in the insulator's conduction edge over the channel's valence edge was 0.68 eV off (root mean square), where 0.5 was allowed and predicting no change gives 0.70. A change of insulator was 0.69 eV off for electrons, against 0.64, and 0.87 for holes, against 0.92. Without silica, both were about twice as far off as predicting no change. Against internal photoemission, the conduction edges of insulators other than silica lay 0.5 eV too low on silicon, on average, and 0.5 eV too high on germanium. Barriers for holes were 0.7 eV too high on average, and Al₂O₃'s and HfO₂'s on silicon 0.9 to 2.3 eV too high. Nine of the alloy channels weren't compared, SiGe among them. The channel's gap, which the barrier for electrons subtracts, is unchecked, as are the density, the permittivity and the bonds.", "properties": {}}, "caveats": ["The potential feels no long-range field, and it sets where the ions near the interface end up, and so the interface's dipole. Melting eight pairs again in r²SCAN moved their mean barriers by up to 0.7 eV, and the standard errors leave that out.", "A stack has a gap if r²SCAN gives it over 0.3 eV at its one k-point. The others are averaged in, and the mean is unsound if they are the majority.", "By our own rule, a cell is partly crystallised if its cations' strongest Bragg peak is over half a perfect crystal's. Glassy ones have 0.15 to 0.4 of it, and some lie between.", "The hybrid's gaps of these glasses can miss those of real films by about 2 eV either way. Silica's is 9.9 eV against a measured 8.9 (Afanas'ev and Stesmans, 2000)."], "this_stack": {"electron_barrier_ev": 1.009, "hole_barrier_ev": 2.236, "r2scan_gap_at_one_k_point_ev": 1.019}, "mean_of_all_stacks": {"electron_barrier_ev": 1.232, "hole_barrier_ev": 2.012, "percent_with_a_gap": 100.0}, "partly_crystallised": true, "strongest_bragg_peak_of_the_cations": 0.649, "mean_atom_of_the_channel_faces": {"bonds_to_insulator_anions": 2.0, "bonds_to_insulator_cations": 0.0, "bonds_along_the_face": 0.0, "share_with_under_four_bonds": 0.0}, "largest_force_left_ev_angstrom": 0.197, "quench_ps": 13.8, "structure_from_learned_potential": {"lattice_angstrom": [[11.106, 0.0, 0.0], [0.0, 11.106, 0.0], [0.0, 0.0, 37.237]], "sites_fractional": [["Si", 0.0214, 0.0254, 0.377], ["Ge", 0.2315, 0.2379, 0.378], ["Si", 0.0329, 0.521, 0.3743], ["Ge", 0.2322, 0.7524, 0.3702], ["Si", 0.5412, 0.0071, 0.3749], ["Ge", 0.7321, 0.2498, 0.374], ["Si", 0.5275, 0.5208, 0.3758], ["Ge", 0.7522, 0.7235, 0.3701], ["Si", 0.1279, 0.3767, 0.3374], ["Ge", 0.3838, 0.1198, 0.3411], ["Si", 0.1122, 0.886, 0.335], ["Ge", 0.386, 0.6304, 0.3385], ["Si", 0.6138, 0.3776, 0.3351], ["Ge", 0.8855, 0.1347, 0.339], ["Si", 0.6353, 0.8732, 0.3353], ["Ge", 0.892, 0.6141, 0.3337], ["Si", 0.0055, 0.2549, 0.2993], ["Ge", 0.2509, 0.0038, 0.3], ["Si", 0.0031, 0.7519, 0.2976], ["Ge", 0.2536, 0.5035, 0.3001], ["Si", 0.4978, 0.2461, 0.2994], ["Ge", 0.7561, 0.0066, 0.2996], ["Si", 0.5061, 0.7527, 0.299], ["Ge", 0.7474, 0.4981, 0.2984], ["Si", 0.1223, 0.125, 0.261], ["Ge", 0.3778, 0.375, 0.261], ["Si", 0.1223, 0.625, 0.261], ["Ge", 0.3778, 0.875, 0.261], ["Si", 0.6223, 0.125, 0.261], ["Ge", 0.8778, 0.375, 0.261], ["Si", 0.6223, 0.625, 0.261], ["Ge", 0.8778, 0.875, 0.261], ["Si", 0.0027, 0.0, 0.2237], ["Ge", 0.2472, 0.25, 0.2237], ["Si", 0.0027, 0.5, 0.2237], ["Ge", 0.2472, 0.75, 0.2237], ["Si", 0.5027, 0.0, 0.2237], ["Ge", 0.7472, 0.25, 0.2237], ["Si", 0.5027, 0.5, 0.2237], ["Ge", 0.7472, 0.75, 0.2237], ["Si", 0.1223, 0.375, 0.1864], ["Ge", 0.3778, 0.125, 0.1864], ["Si", 0.1223, 0.875, 0.1864], ["Ge", 0.3778, 0.625, 0.1864], ["Si", 0.6223, 0.375, 0.1864], ["Ge", 0.8778, 0.125, 0.1864], ["Si", 0.6223, 0.875, 0.1864], ["Ge", 0.8778, 0.625, 0.1864], ["Si", 0.0027, 0.25, 0.1491], ["Ge", 0.2472, 0.0, 0.1491], ["Si", 0.0027, 0.75, 0.1491], ["Ge", 0.2472, 0.5, 0.1491], ["Si", 0.5027, 0.25, 0.1491], ["Ge", 0.7472, 0.0, 0.1491], ["Si", 0.5027, 0.75, 0.1491], ["Ge", 0.7472, 0.5, 0.1491], ["Si", 0.1223, 0.125, 0.1118], ["Ge", 0.3778, 0.375, 0.1118], ["Si", 0.1223, 0.625, 0.1118], ["Ge", 0.3778, 0.875, 0.1118], ["Si", 0.6223, 0.125, 0.1118], ["Ge", 0.8778, 0.375, 0.1118], ["Si", 0.6223, 0.625, 0.1118], ["Ge", 0.8778, 0.875, 0.1118], ["Si", 0.0043, 0.0002, 0.0734], ["Ge", 0.2438, 0.2547, 0.075], ["Si", 0.9974, 0.5053, 0.0729], ["Ge", 0.2527, 0.7485, 0.0742], ["Si", 0.5014, 0.0007, 0.0751], ["Ge", 0.7518, 0.2492, 0.0734], ["Si", 0.505, 0.4976, 0.0754], ["Ge", 0.7471, 0.7512, 0.0721], ["Si", 0.1134, 0.374, 0.0369], ["Ge", 0.3896, 0.1413, 0.0405], ["Si", 0.1385, 0.8842, 0.037], ["Ge", 0.3867, 0.6214, 0.038], ["Si", 0.6274, 0.3811, 0.0373], ["Ge", 0.882, 0.1246, 0.0347], ["Si", 0.6117, 0.8745, 0.036], ["Ge", 0.8858, 0.6373, 0.0316], ["Si", 0.0202, 0.233, 0.9968], ["Ge", 0.2541, 0.037, 0.0016], ["Si", 0.0495, 0.7454, 0.9984], ["Ge", 0.2427, 0.5049, 0.0024], ["Si", 0.5257, 0.2415, 0.0011], ["Ge", 0.7281, 0.015, 0.0004], ["Si", 0.5083, 0.7342, 0.9975], ["Ge", 0.7282, 0.5209, 0.9967], ["Sr", 0.8052, 0.1802, 0.774], ["Sr", 0.9648, 0.357, 0.7076], ["Sr", 0.0336, 0.8718, 0.8482], ["O", 0.4162, 0.3709, 0.7288], ["O", 0.2558, 0.8079, 0.4141], ["O", 0.1574, 0.6343, 0.4785], ["O", 0.3961, 0.8443, 0.574], ["O", 0.1164, 0.1951, 0.7069], ["O", 0.053, 0.7447, 0.5716], ["O", 0.6186, 0.1332, 0.9883], ["O", 0.4062, 0.2215, 0.8859], ["O", 0.4682, 0.1512, 0.4817], ["O", 0.959, 0.0283, 0.6297], ["Sr", 0.1919, 0.3768, 0.7625], ["Sr", 0.6331, 0.0293, 0.6954], ["Sr", 0.911, 0.063, 0.9149], ["Sr", 0.651, 0.954, 0.8498], ["O", 0.1193, 0.5361, 0.7193], ["O", 0.4261, 0.7758, 0.4878], ["O", 0.4655, 0.2871, 0.9645], ["Sr", 0.8282, 0.4984, 0.7806], ["O", 0.4515, 0.9247, 0.8821], ["Sr", 0.1672, 0.0371, 0.7631], ["Sr", 0.2822, 0.8588, 0.9241], ["Sr", 0.499, 0.4884, 0.9376], ["O", 0.8164, 0.4714, 0.8454], ["O", 0.9167, 0.6609, 0.6416], ["O", 0.9567, 0.9667, 0.411], ["Sr", 0.4619, 0.0298, 0.6124], ["O", 0.5733, 0.5318, 0.6498], ["O", 0.5169, 0.5236, 0.8733], ["O", 0.5578, 0.1936, 0.6548], ["O", 0.8844, 0.8625, 0.4853], ["O", 0.276, 0.4631, 0.9575], ["Sr", 0.0301, 0.5582, 0.8449], ["Sr", 0.5633, 0.8216, 0.5333], ["Sr", 0.3235, 0.3892, 0.8512], ["Sr", 0.3466, 0.6361, 0.4462], ["O", 0.6319, 0.1205, 0.3854], ["O", 0.6429, 0.6087, 0.384], ["O", 0.6366, 0.3542, 0.786], ["Sr", 0.9614, 0.6906, 0.703], ["O", 0.9786, 0.27, 0.957], ["O", 0.2744, 0.038, 0.6424], ["O", 0.2732, 0.3712, 0.6413], ["O", 0.4421, 0.1866, 0.5681], ["Sr", 0.6355, 0.3657, 0.6976], ["O", 0.1098, 0.0545, 0.8804], ["O", 0.8285, 0.8698, 0.8788], ["O", 0.2734, 0.216, 0.8034], ["Sr", 0.7188, 0.6493, 0.8613], ["Sr", 0.4927, 0.26, 0.4281], ["Sr", 0.759, 0.9318, 0.4366], ["O", 0.2869, 0.8808, 0.8019], ["O", 0.4808, 0.4802, 0.4148], ["O", 0.4292, 0.767, 0.9634], ["O", 0.8117, 0.738, 0.4142], ["Sr", 0.9017, 0.6888, 0.5235], ["O", 0.2654, 0.7019, 0.6428], ["O", 0.1388, 0.6299, 0.9909], ["O", 0.9677, 0.0289, 0.7968], ["O", 0.3158, 0.0376, 0.9576], ["Sr", 0.1242, 0.2131, 0.629], ["O", 0.7272, 0.4665, 0.9525], ["O", 0.6184, 0.7623, 0.8138], ["O", 0.9256, 0.608, 0.9022], ["O", 0.886, 0.4936, 0.4943], ["O", 0.4443, 0.6997, 0.7296], ["Sr", 0.2362, 0.7783, 0.5245], ["Sr", 0.7576, 0.5312, 0.6104], ["Sr", 0.0832, 0.4269, 0.4685], ["Sr", 0.3579, 0.9583, 0.4552], ["O", 0.6198, 0.6449, 0.9839], ["O", 0.7976, 0.1964, 0.7091], ["Sr", 0.83, 0.7632, 0.9363], ["Sr", 0.0182, 0.2156, 0.838], ["Sr", 0.78, 0.5101, 0.437], ["O", 0.1179, 0.867, 0.7213], ["O", 0.6853, 0.3544, 0.5794], ["O", 0.2924, 0.5424, 0.8023], ["O", 0.9752, 0.3399, 0.7787], ["O", 0.1298, 0.1146, 0.3897], ["O", 0.1233, 0.3888, 0.8809], ["O", 0.0844, 0.2604, 0.5135], ["O", 0.9598, 0.3607, 0.611], ["O", 0.6362, 0.0415, 0.7894], ["O", 0.1982, 0.9776, 0.5041], ["Sr", 0.0331, 0.7699, 0.4383], ["O", 0.1276, 0.63, 0.3856], ["Sr", 0.6447, 0.6989, 0.6945], ["Sr", 0.4856, 0.5304, 0.7711], ["O", 0.7945, 0.8627, 0.7147], ["Sr", 0.3166, 0.5305, 0.6855], ["Sr", 0.908, 0.341, 0.5424], ["O", 0.9696, 0.7005, 0.7976], ["Sr", 0.4722, 0.7077, 0.6186], ["O", 0.2732, 0.2916, 0.42], ["Sr", 0.1873, 0.8729, 0.6089], ["Sr", 0.8271, 0.8618, 0.7784], ["Sr", 0.4764, 0.1995, 0.7721], ["Sr", 0.6125, 0.217, 0.531], ["O", 0.4216, 0.0401, 0.7278], ["Sr", 0.969, 0.0216, 0.6941], ["O", 0.7644, 0.9687, 0.9568], ["O", 0.7205, 0.7169, 0.5698], ["Sr", 0.8798, 0.3949, 0.9101], ["O", 0.0276, 0.8023, 0.9593], ["Sr", 0.3085, 0.0573, 0.8498], ["Sr", 0.8737, 0.8313, 0.6057], ["O", 0.725, 0.3104, 0.4175], ["Sr", 0.6524, 0.3368, 0.8505], ["Sr", 0.8043, 0.1922, 0.6101], ["Sr", 0.2896, 0.1683, 0.5205], ["Sr", 0.2271, 0.2492, 0.9303], ["Sr", 0.5074, 0.0889, 0.9281], ["O", 0.1362, 0.1444, 0.9891], ["Sr", 0.0915, 0.5634, 0.6171], ["Sr", 0.3833, 0.7208, 0.846], ["O", 0.1938, 0.7227, 0.8782], ["O", 0.7835, 0.5276, 0.7172], ["Sr", 0.9888, 0.0482, 0.5084], ["O", 0.5411, 0.8651, 0.6576], ["O", 0.5234, 0.9423, 0.4128], ["O", 0.9747, 0.4754, 0.4112], ["Sr", 0.3368, 0.2004, 0.687], ["Sr", 0.4847, 0.8771, 0.7709], ["Sr", 0.4841, 0.346, 0.6113], ["Sr", 0.1244, 0.5902, 0.924], ["Sr", 0.3265, 0.8689, 0.6902], ["O", 0.8155, 0.2034, 0.8756], ["O", 0.8145, 0.1367, 0.5453], ["Sr", 0.1778, 0.7084, 0.7668]]}, "structure_after_r2scan": {"lattice_angstrom": [[11.106, 0.0, 0.0], [0.0, 11.106, 0.0], [0.0, 0.0, 37.237]], "sites_fractional": [["Si", 0.0177, 0.0197, 0.3761], ["Ge", 0.2259, 0.2339, 0.3768], ["Si", 0.0245, 0.5155, 0.3726], ["Ge", 0.2254, 0.7452, 0.3698], ["Si", 0.5337, 0.0032, 0.3739], ["Ge", 0.7263, 0.2428, 0.3733], ["Si", 0.5224, 0.5142, 0.3745], ["Ge", 0.7454, 0.7186, 0.3691], ["Si", 0.1236, 0.3715, 0.3367], ["Ge", 0.3795, 0.1182, 0.3405], ["Si", 0.1105, 0.881, 0.3346], ["Ge", 0.3811, 0.6276, 0.3384], ["Si", 0.6116, 0.372, 0.3345], ["Ge", 0.8822, 0.132, 0.3389], ["Si", 0.6302, 0.8695, 0.3351], ["Ge", 0.8869, 0.6137, 0.3326], ["Si", 0.0019, 0.2518, 0.2986], ["Ge", 0.2482, 0.0006, 0.2995], ["Si", 0.0009, 0.75, 0.297], ["Ge", 0.2503, 0.5, 0.2998], ["Si", 0.4951, 0.2434, 0.2987], ["Ge", 0.7531, 0.0033, 0.2995], ["Si", 0.5025, 0.7495, 0.2986], ["Ge", 0.7442, 0.4948, 0.2978], ["Si", 0.1223, 0.125, 0.261], ["Ge", 0.3778, 0.375, 0.261], ["Si", 0.1223, 0.625, 0.261], ["Ge", 0.3778, 0.875, 0.261], ["Si", 0.6223, 0.125, 0.261], ["Ge", 0.8778, 0.375, 0.261], ["Si", 0.6223, 0.625, 0.261], ["Ge", 0.8778, 0.875, 0.261], ["Si", 0.0027, 0.0, 0.2237], ["Ge", 0.2472, 0.25, 0.2237], ["Si", 0.0027, 0.5, 0.2237], ["Ge", 0.2472, 0.75, 0.2237], ["Si", 0.5027, 0.0, 0.2237], ["Ge", 0.7472, 0.25, 0.2237], ["Si", 0.5027, 0.5, 0.2237], ["Ge", 0.7472, 0.75, 0.2237], ["Si", 0.1223, 0.375, 0.1864], ["Ge", 0.3778, 0.125, 0.1864], ["Si", 0.1223, 0.875, 0.1864], ["Ge", 0.3778, 0.625, 0.1864], ["Si", 0.6223, 0.375, 0.1864], ["Ge", 0.8778, 0.125, 0.1864], ["Si", 0.6223, 0.875, 0.1864], ["Ge", 0.8778, 0.625, 0.1864], ["Si", 0.0027, 0.25, 0.1491], ["Ge", 0.2472, 0.0, 0.1491], ["Si", 0.0027, 0.75, 0.1491], ["Ge", 0.2472, 0.5, 0.1491], ["Si", 0.5027, 0.25, 0.1491], ["Ge", 0.7472, 0.0, 0.1491], ["Si", 0.5027, 0.75, 0.1491], ["Ge", 0.7472, 0.5, 0.1491], ["Si", 0.1223, 0.125, 0.1118], ["Ge", 0.3778, 0.375, 0.1118], ["Si", 0.1223, 0.625, 0.1118], ["Ge", 0.3778, 0.875, 0.1118], ["Si", 0.6223, 0.125, 0.1118], ["Ge", 0.8778, 0.375, 0.1118], ["Si", 0.6223, 0.625, 0.1118], ["Ge", 0.8778, 0.875, 0.1118], ["Si", 0.9989, 0.0031, 0.073], ["Ge", 0.245, 0.2544, 0.0752], ["Si", 0.9969, 0.5055, 0.0737], ["Ge", 0.2485, 0.7511, 0.0741], ["Si", 0.4995, 0.0012, 0.0758], ["Ge", 0.7491, 0.2498, 0.073], ["Si", 0.5012, 0.4994, 0.0746], ["Ge", 0.749, 0.749, 0.0732], ["Si", 0.1175, 0.3789, 0.0383], ["Ge", 0.3806, 0.1321, 0.0395], ["Si", 0.1243, 0.8782, 0.0364], ["Ge", 0.3838, 0.6284, 0.0371], ["Si", 0.617, 0.3734, 0.0362], ["Ge", 0.8781, 0.1283, 0.0327], ["Si", 0.6151, 0.8745, 0.0389], ["Ge", 0.8813, 0.6311, 0.0318], ["Si", 0.0211, 0.2459, 0.9983], ["Ge", 0.236, 0.0295, 0.0018], ["Si", 0.0358, 0.7407, 0.9963], ["Ge", 0.2386, 0.513, 0.0019], ["Si", 0.5171, 0.2284, 0.9995], ["Ge", 0.7234, 0.0071, 0.0002], ["Si", 0.5129, 0.7442, 0.9989], ["Ge", 0.7204, 0.517, 0.9974], ["Sr", 0.7739, 0.154, 0.7746], ["Sr", 0.9289, 0.3369, 0.7089], ["Sr", 0.004, 0.7792, 0.8603], ["O", 0.3857, 0.3312, 0.7293], ["O", 0.2472, 0.7967, 0.4141], ["O", 0.1444, 0.6172, 0.4767], ["O", 0.3695, 0.8089, 0.5753], ["O", 0.0865, 0.1752, 0.7052], ["O", 0.0308, 0.7168, 0.5718], ["O", 0.6105, 0.1213, 0.9869], ["O", 0.3888, 0.1723, 0.8859], ["O", 0.4499, 0.1408, 0.4814], ["O", 0.9252, 0.0035, 0.6327], ["Sr", 0.1585, 0.3279, 0.7605], ["Sr", 0.6066, 0.9947, 0.6958], ["Sr", 0.8865, 0.0108, 0.9126], ["Sr", 0.6202, 0.9149, 0.85], ["O", 0.091, 0.5024, 0.7197], ["O", 0.4092, 0.7567, 0.4878], ["O", 0.4536, 0.2738, 0.9634], ["Sr", 0.7777, 0.4682, 0.7815], ["O", 0.4286, 0.876, 0.883], ["Sr", 0.1466, 0.9865, 0.7668], ["Sr", 0.248, 0.8142, 0.933], ["Sr", 0.4926, 0.477, 0.9391], ["O", 0.7847, 0.4303, 0.8464], ["O", 0.8923, 0.6317, 0.6426], ["O", 0.9515, 0.9603, 0.4099], ["Sr", 0.4343, 0.9968, 0.6136], ["O", 0.5501, 0.4981, 0.6494], ["O", 0.4992, 0.4886, 0.8749], ["O", 0.5246, 0.1597, 0.6562], ["O", 0.8741, 0.8481, 0.4836], ["O", 0.2782, 0.4617, 0.9584], ["Sr", 0.9991, 0.4822, 0.8361], ["Sr", 0.5398, 0.792, 0.5356], ["Sr", 0.2986, 0.3402, 0.8498], ["Sr", 0.3324, 0.6189, 0.4445], ["O", 0.6294, 0.1121, 0.3843], ["O", 0.6388, 0.6011, 0.3821], ["O", 0.5999, 0.3216, 0.7882], ["Sr", 0.9374, 0.6634, 0.704], ["O", 0.9873, 0.3076, 0.9608], ["O", 0.2463, 0.0047, 0.6435], ["O", 0.2506, 0.3384, 0.6415], ["O", 0.4262, 0.1513, 0.5683], ["Sr", 0.6035, 0.3305, 0.6972], ["O", 0.0713, 0.99, 0.8755], ["O", 0.7919, 0.8322, 0.8818], ["O", 0.241, 0.1683, 0.8044], ["Sr", 0.7002, 0.6146, 0.8622], ["Sr", 0.4824, 0.2487, 0.4278], ["Sr", 0.7513, 0.9247, 0.4354], ["O", 0.2725, 0.8337, 0.8025], ["O", 0.4786, 0.4712, 0.4137], ["O", 0.4447, 0.7998, 0.9651], ["O", 0.8032, 0.7324, 0.4132], ["Sr", 0.8809, 0.6738, 0.5232], ["O", 0.2383, 0.6687, 0.6444], ["O", 0.1379, 0.6369, 0.9854], ["O", 0.9361, 0.0108, 0.7879], ["O", 0.2868, 0.0157, 0.9569], ["Sr", 0.0945, 0.1831, 0.6337], ["O", 0.728, 0.4762, 0.9515], ["O", 0.6017, 0.7269, 0.8142], ["O", 0.9156, 0.5891, 0.8949], ["O", 0.8716, 0.479, 0.4933], ["O", 0.4189, 0.6595, 0.7295], ["Sr", 0.2161, 0.7571, 0.5239], ["Sr", 0.7335, 0.5036, 0.6102], ["Sr", 0.0676, 0.4111, 0.4668], ["Sr", 0.3472, 0.9423, 0.456], ["O", 0.615, 0.6449, 0.9846], ["O", 0.7657, 0.1685, 0.7101], ["Sr", 0.8035, 0.7239, 0.9387], ["Sr", 0.9939, 0.1546, 0.8374], ["Sr", 0.7685, 0.5013, 0.4358], ["O", 0.0917, 0.8294, 0.723], ["O", 0.6594, 0.3276, 0.5797], ["O", 0.2546, 0.491, 0.8019], ["O", 0.9431, 0.3241, 0.7814], ["O", 0.1269, 0.1085, 0.3886], ["O", 0.1071, 0.3494, 0.8809], ["O", 0.0692, 0.2442, 0.5117], ["O", 0.9362, 0.3367, 0.6102], ["O", 0.609, 0.0096, 0.7909], ["O", 0.1825, 0.9585, 0.5037], ["Sr", 0.0227, 0.7599, 0.438], ["O", 0.1209, 0.6226, 0.384], ["Sr", 0.6194, 0.6631, 0.6952], ["Sr", 0.4482, 0.4884, 0.7712], ["O", 0.7661, 0.8274, 0.7167], ["Sr", 0.2857, 0.4944, 0.6866], ["Sr", 0.8942, 0.3231, 0.5413], ["O", 0.947, 0.6649, 0.801], ["Sr", 0.4415, 0.672, 0.6206], ["O", 0.2658, 0.2927, 0.4184], ["Sr", 0.165, 0.8386, 0.6097], ["Sr", 0.809, 0.8323, 0.7805], ["Sr", 0.447, 0.1585, 0.7737], ["Sr", 0.5953, 0.1923, 0.5313], ["O", 0.3968, 0.0016, 0.7287], ["Sr", 0.9391, 0.9981, 0.6982], ["O", 0.7399, 0.9411, 0.9577], ["O", 0.7057, 0.6933, 0.5688], ["Sr", 0.8617, 0.3634, 0.909], ["O", 0.9993, 0.7978, 0.9581], ["Sr", 0.279, 0.0058, 0.8534], ["Sr", 0.8526, 0.8037, 0.6072], ["O", 0.7199, 0.3005, 0.417], ["Sr", 0.6224, 0.2955, 0.8535], ["Sr", 0.7855, 0.167, 0.6085], ["Sr", 0.2723, 0.1498, 0.5209], ["Sr", 0.2439, 0.2331, 0.9343], ["Sr", 0.4905, 0.0144, 0.9322], ["O", 0.1278, 0.1468, 0.9892], ["Sr", 0.0656, 0.5328, 0.6178], ["Sr", 0.3659, 0.6842, 0.8502], ["O", 0.1885, 0.6826, 0.8853], ["O", 0.7539, 0.4907, 0.7174], ["Sr", 0.9744, 0.0335, 0.5065], ["O", 0.5135, 0.8312, 0.6582], ["O", 0.51, 0.9429, 0.4123], ["O", 0.9638, 0.4704, 0.4093], ["Sr", 0.3123, 0.1637, 0.6878], ["Sr", 0.4661, 0.8357, 0.7711], ["Sr", 0.4583, 0.3119, 0.6122], ["Sr", 0.1019, 0.5332, 0.9223], ["Sr", 0.2986, 0.8321, 0.6919], ["O", 0.801, 0.1704, 0.877], ["O", 0.8035, 0.1211, 0.5436], ["Sr", 0.1511, 0.6656, 0.7691]]}, "definitions": "The barrier for holes is the channel's valence edge less the insulator's, and that for electrons is the insulator's conduction edge less the channel's. By our own rule, the glass's valence edge passes over one filled level for every 20 anions, which in oxides usually puts it 0.2 to 0.7 eV under the highest, and with nitrogen can put it further. Its conduction edge passes over up to as many empty levels that are spread over fewer than ten atoms.", "run_times": ["r²SCAN and HSE06 on the channel's crystal in our DFT code (8 atoms): 40 s on 16 vCPUs (AMD EPYC).", "melt, quench and vibrations of the glass with PET-MAD, 6 runs (100 atoms): 852 to 1,405 s each on 4 vCPUs (AMD EPYC, Intel Xeon).", "r²SCAN relaxation of the glass in our DFT code, 6 runs (100 atoms): 129 to 1,080 s each on 16 vCPUs (AMD EPYC, Intel Xeon).", "levels of the glass in our DFT code, once with HSE06 and twice with dielectric-dependent PBE0, 6 runs (100 atoms): 289 to 394 s each on 16 vCPUs (AMD EPYC, Intel Xeon).", "melt and quench of the insulator on the channel with PET-MAD, 10 runs (220 atoms): 510 to 1,125 s each on 16 vCPUs (AMD EPYC, Intel Xeon).", "r²SCAN relaxation of the stack in our DFT code, 10 runs (220 atoms): 192 to 528 s each on 16 vCPUs (AMD EPYC, Intel Xeon)."]}